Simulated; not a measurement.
{"formula": "NbMnSn4", "space_group": "P6_222", "property": "orbital make-up of the electronic states", "method": {"name": "r²SCAN, with Löwdin's projections of the states", "program": "our DFT code", "known_error": "In our tests on 61 crystals, our DFT code and VASP agreed within 0.05 eV on a centre and 1 point on a share nine times in ten, but another choice of orbitals often changes a share by 10 to 60% of itself, and typically moves a centre by 0.1 eV, or by 0.3 for an early metal's d and 0.7 for a metal's p."}, "notes": ["Our DFT code projects the states on free atoms' orbitals, made orthogonal by Löwdin's method, and our own script averages over energy, so counts and shares are approximate.", "A shell's centre is the mean energy of the middle 80% of its filled states, over all its element's atoms, and its marks are the means around their 10% and 90% points. Its count includes its share of the bonds, so a formally empty shell has one too.", "Energies are from the Fermi level, and states are counted down to −12 eV, or −17 for Nb 4d, Sn 5s and Sn 5p. A shell may have gaps between its marks, so its centre is a mean and needn't be a level. Weight in a distant band can pull a mark far out, and the centre too.", "Densities of states are of both spins, and are converged to about 5%, except beside narrow peaks and in dips. Those at the Fermi level are averaged over about 0.1 eV, so beside a steep edge they take in its tail.", "The rest of the states lies in shells that aren't named, such as most elements' outer s, or in no orbital, as between the atoms. Most metals' empty p shells aren't projected on, so their neighbours' counts and shares take in part of that weight.", "These states are calculated without spin–orbit coupling, which would split Sn 5p.", "The remaining notes are on the crystal's structure and ground state.", "r²SCAN puts grey tin, the reference for Sn, about 0.1 eV per atom too far below white tin, the metal (against the real difference in Mehl et al., arXiv:2010.07168). So a metal's formation energy can be about 0.1 eV too high for each Sn atom, as our fit to measured intermetallics also finds, with a wide scatter. That changes its energy above the hull only where elemental Sn is a competing phase.", "A non-collinear magnetic order, of which none was calculated, may be lower.", "r²SCAN can give a metal moments that are too large, or that the real one lacks, and can choose the wrong order."], "structure": {"cell": {"a": 5.7, "c": 14.068}, "sites": [["Nb", "3c", 0.5, 0, 0], ["Mn", "3a", 0, 0, 0], ["Sn", "6f", 0.5, 0, 0.388], ["Sn", "6j", 0.1704, 0.3408, 0.5]], "relaxed_in": "r²SCAN", "starting_structure": "a guess, made by putting other elements into another crystal's structure, and relaxing or resizing it with learned potentials"}, "values": {"filled_shells": {"Nb 4d": {"electrons_per_atom": 4.6, "centre_eV": -2.15, "lower_mark_eV": -5.7, "upper_mark_eV": -0.5}, "Mn 3d": {"electrons_per_atom": 5.6, "centre_eV": -2.91, "lower_mark_eV": -4.2, "upper_mark_eV": -1.0}, "Sn 5s": {"electrons_per_atom": 1.5, "centre_eV": -7.21, "lower_mark_eV": -9.9, "upper_mark_eV": -2.8}, "Sn 5p": {"electrons_per_atom": 2.6, "centre_eV": -3.13, "lower_mark_eV": -7.8, "upper_mark_eV": -0.7}}, "states_at_the_fermi_level_per_eV_per_atom": 0.49, "mean_states_per_eV_per_atom_in_ranges_from_the_fermi_level": {"−1.5 to 0 eV": 0.62, "−0.3 to 0 eV": 0.49, "0 to 0.3 eV": 0.51, "0 to 1.5 eV": 0.53}, "shares_at_the_fermi_level_percent": {"Sn 5p": 46, "Nb 4d": 26, "Mn 3d": 18, "Sn 5s": 6, "the rest": 5}, "states_at_the_fermi_level_per_eV_per_atom_of_its_element": {"Nb 4d": 0.75, "Mn 3d": 0.53, "Sn 5s": 0.041, "Sn 5p": 0.34}}, "ground_state": {"method": "r²SCAN", "program": "our DFT code", "energy_above_hull_meV_per_atom": 16, "magnetic_order": "ferromagnetic"}, "notes_on_the_results": {"notes": ["Within 1.5 eV of the Fermi level the density of states, per eV and atom and averaged over about 0.1 eV, is highest (0.83) at −1.25 eV. Within 1.5 eV of the Fermi level it is lowest (0.47) at −0.30 eV."]}, "run_times": {"this_property": ["Our DFT code, r²SCAN single point with density of states (18 atoms, 147 k-points, 845-point k-mesh for the density of states, spin-polarised): 2.1 min on 16 vCPUs (AMD EPYC)."]}}